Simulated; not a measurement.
{"formula": "ZnIrTeO6", "space_group": "P-31c", "property": "magnetic ground state among collinear orders", "method": {"name": "r²SCAN", "program": "The DFT code, and the DFT code for spin–orbit coupling, in r²SCAN's locally collinear form", "known_error": "On insulators without a U in our tests, it told rightly whether a magnet has a net moment or is an antiferromagnet in 124 of 135, missed measured ordered moments by 0.4 μB on average, and gave an order to 9 of 22 that really have none. Its competing phases and elements may have used one too. Put on one zero, their energies agreed within 0.13 meV per atom in nine of ten, but about one magnetic run in fifty ended in another state."}, "notes": ["The moments are spins alone, and a site's is that within a sphere whose radius is about 0.4 of its atom's shortest bond. That holds only a third to three quarters of a 4d or 5d ion's spin.", "The values with spin–orbit coupling rest on a further run, with no atom moved and the spins started along c. All the others leave it out.", "The magnetic orders were compared without spin–orbit coupling, which is strong on Ir, and can change which is lowest."], "caution": "Some of these results are doubtful; see the notes after them.", "values": {"magnetic_order": "antiferromagnetic", "kind_of_order_is_decided_in_this_method": false, "net_moment_μB_per_formula_unit": 0.0, "site_moments_μB": {"Ir": [0.43, -0.43], "O": [0.11, -0.11, 0.0]}, "with_spin_orbit": {"sizes_of_spin_moments_μB": {"Ir": 0.22}}, "without_it_on_the_same_k_points": {"sizes_of_spin_moments_μB": {"Ir": 0.43}}, "list_of_orders_from_another_structure_or_filling": [{"order": "parallel spins", "energy_meV_per_magnetic_atom": 0}, {"order": "the ground state's order (spins opposed in none of the Ir–Ir pairs at 5.16 Å, all at 5.31 Å and all at 7.41 Å)", "energy_meV_per_magnetic_atom": 1.1}, {"order": "spins opposed in none of the Ir–Ir pairs at 5.16 Å, half at 5.31 Å and half at 7.41 Å", "energy_meV_per_magnetic_atom": 1.2}, {"order": "spins opposed in 2/3 of the Ir–Ir pairs at 5.16 Å, 1/3 at 5.31 Å and 2/3 at 7.41 Å", "energy_meV_per_magnetic_atom": 28}]}, "structure": {"cell": {"a": 5.161, "c": 8.815}, "sites": [["Zn", "2b", 0, 0, 0], ["Ir", "2c", "1/3", "2/3", 0.25], ["Te", "2d", "2/3", "1/3", 0.25], ["O", "12i", 0.0055, 0.3515, 0.6323]], "relaxed_in": "r²SCAN", "starting_structure": "a calculated one from the Alexandria database"}, "ground_state": {"method": "r²SCAN", "program": "The DFT code, and the DFT code for spin–orbit coupling, in r²SCAN's locally collinear form", "energy_above_hull_meV_per_atom": 80}, "notes_on_the_results": {"notes": ["By their coarse meshes of k-points, the list's energies can be several meV off.", "The runs in the list of orders had another structure, spin state or filling of the orbitals than the ground state, so their energies don't measure the coupling of its spins.", "The magnetic order is undecided, since the lowest states are too close to rank with confidence. One of them has a net moment of 1.0 μB per formula unit, and the values are for another. Spins are parallel out to 5.16 Å, and opposed in all of the Ir–Ir pairs at 5.32 Å and in all at 7.41 Å. The spins form alternating (001) layers, 4.4 Å apart.", "This is the lowest state found from ten collinear starts. The list's distances and energies, per Ir, are from rougher runs with fewer k-points, on the structure to which parallel spins first relaxed. With the two compared states relaxed and with the full k-points, this state lies within 0.1 meV per Ir of parallel spins. The gap depends on the order: in r²SCAN and on the same k-points, another state, with a net moment of 1.0 μB per formula unit, has a gap that is 0.10 eV narrower. The list leaves out further states, from +30 up.", "Parallel spins gain 11.9 meV per Ir on leaving the crystal's symmetry, under which the electrons share a degenerate level's orbitals equally. That comes from filling some of those orbitals rather than others, together with the distortion, and mostly from the filling if the atoms hardly move. The comparison of the orders allows for it.", "A distortion to a lower symmetry strains the crystal by up to 0.5% and shifts atoms by up to 0.04 Å, which is averaged out in the structure that is given. Before that averaging, Ir has 6 O at 1.95 to 2.02 Å.", "Without a U, the gap in r²SCAN of a compound with moments on an open d shell can be several times too narrow.", "The two runs' gaps are 0.29 eV with the coupling and 0.23 eV without it. The gap with the coupling is given as it stands, so its difference from the ground state's own gap includes the change of PAW data. With the coupling, single spins ended up to 24° from their starting order and axis, so its changes include that.", "With spin–orbit coupling, Ir's spin density can point many ways within each atom, and r²SCAN has no unique form for that. The run with it takes the locally collinear form, which follows the spin's direction at each point. The gap and Ir's spin can depend strongly on that choice, and on the code. The projected form, which is the DFT code's default and takes only the spin along one axis, tends to give narrower gaps, and the multicollinear form wider ones. None is known to be the most accurate.", "The integral of the spin density's size, whatever its direction, is 0.98 μB per formula unit with the coupling and 1.04 without it."]}}